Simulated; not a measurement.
{"formula": "ZnBeTe2", "space_group": "Pmn2_1", "property": "self-trapping of a carrier as a small polaron", "of": {"carrier": "electron"}, "method": {"name": "r²SCAN+rVV10 supercell at one k-point, searched from several distortions in PBEsol, with the carrier's self-interaction avoided by taking its energy from an orbital of the distorted, neutral cell and its forces from a run with a twentieth of it", "program": "VASP 6.6.1, with our DFT code for the permittivities", "known_error": "In 34 cases in oxides and halides, of which only three were free holes, it agreed with measurement on whether a carrier traps itself."}, "notes": ["A starting distortion around a single atom was calculated for Zn, and for no other element.", "The values leave out spin–orbit coupling.", "The remaining notes are on the crystal's structure and ground state.", "The gap in r²SCAN+rVV10 is typically 20 to 30% too narrow, by our tests.", "With spin–orbit coupling a gap in r²SCAN+rVV10 is usually too narrow, so it needn't be nearer the real one than the gap without."], "values": {"trapping_energy_eV": 0.0}, "structure": {"cell": {"a": 4.121, "b": 7.19, "c": 6.796}, "sites": [["Zn", "2a", 0, 0.0901, 0], ["Be", "2a", 0, 0.4222, 0.4972], ["Te", "2a", 0, 0.1013, 0.3837], ["Te", "2a", 0, 0.4316, 0.8623]], "relaxed_in": "r²SCAN+rVV10", "starting_structure": "a calculated one from the Alexandria database"}, "ground_state": {"method": "r²SCAN+rVV10", "program": "our DFT code", "energy_above_hull_meV_per_atom": 24, "magnetic_order": "none"}, "notes_on_the_results": {"notes": ["The supercell has 48 atoms, and its images lie 9.9 Å apart. In that cell, at one mean-value k-point, away from Γ, VASP relaxed two starting distortions with PBEsol, in which none bound the electron, and then the likeliest of them with r²SCAN+rVV10. In r²SCAN+rVV10, at that k-point, the undistorted cell's lowest empty orbital is 47% on Zn, 41% on Te and 12% on Be, counting only what lies within spheres about the atoms, which would miss much of it if it is s-like.", "No self-trapped electron was found. From the likeliest starting structure it spread too far to count as localised in both functionals, even when the forces that it exerts on the atoms were artificially increased. So the trapping energy is given as 0. A large polaron, wider than the cell, isn't ruled out."]}, "run_times": {"this_property": ["Our DFT code, r²SCAN single point, 2 runs (8 atoms): 4 s (54 k-points) and 10 s (180 k-points) on 4 vCPUs (AMD EPYC).", "Our DFT code, r²SCAN single point with band energies, 4 runs (8 atoms, 54 k-points): from 6 s (bands at 7 k-points) to 14 s (bands at 78 k-points) on 4 vCPUs (AMD EPYC), summing to 34 s.", "Our DFT code, r²SCAN DFPT Γ-point phonons, permittivity and Born charges with their ground state (8 atoms, 72 k-points, further k-points of its own for the field's response): 38 s on 16 vCPUs (AMD EPYC)."]}}